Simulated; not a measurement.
{"formula": "Ni5ZnAl2", "space_group": "I4/mmm", "property": "relaxed structure and formation energy", "method": {"name": "r²SCAN", "program": "dft", "known_error": "On alloys and other crystals with few anions or none in our tests, it missed measured formation enthalpies by 0.05 eV per atom and volumes by 1.5% on average. Its competing phases and elements may have used any of our builds. Put on one zero, their energies agreed within 0.13 meV per atom in nine of ten, but about one magnetic run in fifty ended in another state."}, "notes": ["A learned potential took the relaxation's first steps, and DFT finished it. No distortion of lower symmetry was looked for, except any that an order of spins or orbitals brings, so the crystal may be unstable against one.", "The hull is built from a list of measured and predicted phases of these elements, in the same method. Most of those were relaxed by a learned potential and then loosely by DFT, which in a few left the potential's cell as it was.", "In our tests the cohesive energies of 22 transition metals missed by 0.4 eV per atom on average, and a compound carries its elements' errors in proportion.", "The states at the Fermi level are averaged over about 0.1 eV.", "A label such as Ni1 counts that element's sites, in the structure's order.", "The formation energy is relative to ferromagnetic fcc Ni, hcp Zn and fcc Al.", "Our list of phases has no other structure of this formula, so none was compared."], "structure": {"cell": {"a": 4.089, "c": 10.834}, "sites": [["Ni", "2a", 0, 0, 0], ["Ni", "8g", 0, 0.5, 0.1248], ["Zn", "2b", 0, 0, 0.5], ["Al", "4e", 0, 0, 0.2453]], "relaxed_in": "r²SCAN", "before_relaxation": {"source": "a calculated one from the Alexandria database", "space_group": "I4/mmm", "cell": {"a": 4.152, "c": 10.9}, "sites": [["Ni", "2a", 0, 0, 0], ["Ni", "8g", 0, 0.5, 0.1254], ["Zn", "2b", 0, 0, 0.5], ["Al", "4e", 0, 0, 0.2448]]}}, "values": {"formation_energy_eV_per_atom": -0.396, "energy_above_hull_meV_per_atom": 54, "cohesive_energy_eV_per_atom": 4.39, "band_gap_eV": 0.0, "states_at_fermi_level_per_eV_per_atom": 0.54, "unenhanced_sommerfeld_coefficient_mJ_per_K2_per_mol_of_atoms": 1.27, "density_g_per_cm3": 7.57, "volume_Å3_per_atom": 11.32, "magnetic_order": "none", "dimensions_of_bonding": 3, "is_polar": false, "nearest_neighbours_Å": {"Ni–Al": 2.43, "Ni–Ni": 2.45, "Ni–Zn": 2.45}, "neighbours": {"Ni1": "8 Ni at 2.45 Å, 2 Al at 2.66 Å and 4 Zn at 2.89 Å", "Ni2": "4 Al (2 at 2.43 and 2 at 2.48 Å), 4 Ni (2 at 2.45, 1 at 2.70 and 1 at 2.71 Å) and 2 Zn at 2.45 Å", "Zn": "12 Ni (8 at 2.45 and 4 at 2.89 Å) and 2 Al at 2.76 Å", "Al": "9 Ni (4 at 2.43, 4 at 2.48 and 1 at 2.66 Å) and 1 Zn at 2.76 Å"}, "shortest_distances_of_other_pairs_Å": {"Al–Al": 2.89}, "lowest_mixture_of_other_formulas": [{"formula": "Ni2Al", "space_group": "Pmma", "share_of_atoms": 0.75, "formation_energy_eV_per_atom": -0.515, "structure_is_by_analogy": true}, {"formula": "NiZn", "space_group": "P4/mmm", "share_of_atoms": 0.25, "formation_energy_eV_per_atom": -0.254, "structure_is_from": "the Materials Project"}], "energy_above_that_mixture_meV_per_atom": 54}, "notes_on_the_results": {"notes": ["No lower state came from starting with parallel or opposed spins."]}, "run_times": {"relaxation_and_ground_state": ["The learned potential PET-OMat, first guess at the structure, which DFT may not use (8 atoms): 7 s on 4 vCPUs (Intel Xeon).", "r²SCAN single point, 9 runs: from 9 s (8 atoms, 400 k-points, light settings) to 61 s (16 atoms, 196 k-points, spin-polarised, light settings) on 4 vCPUs (Intel Xeon), summing to 3.0 min.", "r²SCAN single point, 2 runs (16 atoms, spin-polarised, light settings): 7 s (200 k-points) and 15 s (288 k-points) on 16 vCPUs (AMD EPYC).", "r²SCAN relaxation (8 atoms, 400 k-points, 6 steps): 23 s on 4 vCPUs (Intel Xeon).", "r²SCAN single point with band energies (8 atoms, 512 k-points, bands at 210 k-points): 27 s on 4 vCPUs (Intel Xeon).", "Together these used 22 vCPU-minutes."]}}